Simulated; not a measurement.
{"formula": "K2BiAuCl6", "space_group": "P1", "property": "spin–orbit splittings at the band edges", "method": {"name": "r²SCAN with spin–orbit coupling", "program": "dft", "known_error": "In our tests on 11 semiconductors with no atom heavier than tellurium, r²SCAN's split-off energies were typically 5% under the measured ones (in Carrier and Wei, arXiv:cond-mat/0403409), while its gaps are usually too narrow, and its spin splittings have had only one test against measurement (Sakano et al., arXiv:1205.3005)."}, "notes": ["The bands, and so the gap, were made self-consistent with spin–orbit coupling, with no atom moved.", "Coordinates of k are in the reciprocal axes of the conventional cell.", "The remaining notes are on the crystal's structure and ground state.", "Without spin–orbit coupling, the gap in r²SCAN+rVV10 of a compound of Pb, Bi or Po can be far wider than the real one, as it is in PbTe and Bi₂Te₃.", "With spin–orbit coupling a gap in r²SCAN+rVV10 is usually too narrow, so it needn't be nearer the real one than the gap without."], "caution": "The crystal's structure or ground state is in some doubt; see the notes after the results.", "structure": {"cell": {"a": 7.595, "b": 7.637, "c": 7.354, "alpha": 118.05, "beta": 90.86, "gamma": 121.61}, "sites": [["K", "1a", 0, 0, 0], ["K", "1a", 0.4996, 0.9452, 0.427], ["Bi", "1a", 0.7222, 0.4005, 0.1306], ["Au", "1a", 0.1686, 0.3941, 0.8195], ["Cl", "1a", 0.0575, 0.4912, 0.3591], ["Cl", "1a", 0.3549, 0.2324, 0.7996], ["Cl", "1a", 0.4737, 0.3094, 0.3589], ["Cl", "1a", 0.5666, 0.9239, 0.8578], ["Cl", "1a", 0.8551, 0.8727, 0.3387], ["Cl", "1a", 0.9437, 0.5099, 0.8321]], "relaxed_in": "r²SCAN+rVV10", "starting_structure": "a calculated one from the Alexandria database"}, "values": {"r²SCAN_gap_without_the_coupling_eV": 3.62, "r²SCAN_gap_with_the_coupling_eV": 2.79, "valence_top_at": "near k = (0.19, 0.21, −0.65)", "conduction_bottom_at": "near k = (0.02, 0.1, −0.15)", "valence_spin_splitting_meV": 92, "conduction_spin_splitting_meV": 50, "conduction_spin_splitting_coefficient_α_eV_Å": 0.24}, "ground_state": {"method": "r²SCAN+rVV10", "program": "dft", "energy_above_hull_meV_per_atom": 86, "magnetic_order": "none"}, "notes_on_the_results": {"notes": ["Without the coupling, the conduction edge at the zone-boundary point k = (0, 0, 0.5) has three levels within 1.21 eV. With it, the second pair of levels there lies 1.27 eV higher than the first, and the third 2.02 eV higher. The closest fit to one threefold level has a split-off energy of 1.35 eV. That doesn't count as a value, since levels so far apart may be unrelated, and fit by chance.", "Without the coupling, the valence edge isn't a threefold level that lies clear of the other bands, so it gets no split-off energy.", "Spins at the valence edge: the band's two branches lie 92 meV apart, with their spins roughly along [3 2 −2]. The edge is a valley away from the k-points at which time reversal makes them meet, so it has no linear coefficient. Of such points the band comes nearest to the edge at the zone-boundary point k = (0, 0.5, 0), 58 meV lower, near which its branches part by 2αk, with α of 0.19 eV Å roughly along [3 1 2], 0.12 roughly along [0 1 1], and 0.05 at right angles to both.", "Spins at the conduction edge: the band's two branches lie 50 meV apart. The edge lies 0.135 Å⁻¹ from Γ, where time reversal makes them meet, and 15 meV lower than the band there. Near Γ they part by 2αk, with a linear coefficient α of 0.24 eV Å roughly along [1 0 −3], 0.12 roughly along [1 2 1], and next to nothing at right angles to both. The spins keep mostly to one axis, roughly along [0 2 1]. Their component along it makes up 97% of their squared length, with each direction of k weighted by its splitting squared. But the spin–orbit field that splits the branches keeps less to one axis than the spins do, since they follow it more fully along some axes than along others. The field's share, which is the largest α² over the sum of α² along α's three principal axes, is 80%, and counts as the overall share. Rashba's pattern makes up 63% of the spins' squared length, with the same weights.", "The remaining notes are on the crystal's structure and ground state.", "The crystal's relaxation moved far from the starting structure."]}, "run_times": {"this_property": ["r²SCAN single point (10 atoms, 3×3×3 k-mesh): 13 s on 4 vCPUs (Intel Xeon).", "r²SCAN single point (10 atoms, 5×5×5 k-mesh): 25 s on 16 vCPUs (Intel Xeon).", "r²SCAN single point with band energies, 2 runs (10 atoms, 3×3×3 k-mesh): 9 s (bands at 156 k-points) and 17 s (bands at 89 k-points) on 16 vCPUs.", "r²SCAN single point with band energies (10 atoms, 3×3×3 k-mesh, bands at 30 k-points): 24 s on 4 vCPUs (Intel Xeon).", "r²SCAN+SOC single point with band energies (10 atoms, 3×3×3 k-mesh, with a search for the band edges over many further k-points): 27 s on 16 vCPUs (AMD EPYC).", "Together these used 23 vCPU-minutes."]}}